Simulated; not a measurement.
{"formula": "Y3Mg2Au3Sn", "space_group": "Amm2", "property": "Mössbauer parameters", "of": {"nucleus": "119Sn"}, "method": {"name": "r²SCAN", "program": "dft", "known_error": "In our tests its isomer shifts missed 27 measured ones by 0.12 mm/s on average, and its splittings were typically a quarter off, and too large for tin(II)."}, "notes": ["The parameters are for atoms at rest. Velocities are for the γ ray of 23.87 keV. The splitting has the sign of eQVzz, for the excited level's tabulated quadrupole moment Q of −132 mb (Stone, IAEA, INDC(NDS)-0833, 2021).", "The isomer shift is against CaSnO₃ or SnO₂, from the density at the nucleus by a straight line that is fitted to the measured shifts of 27 sites. How well it ranks similar crystals hasn't been tested.", "Spin–orbit coupling is left out, which can move the gradients at and beside Au and Sn. In our tests it moved some heavy elements' by next to nothing, and Bi's in Bi₂Se₃ by over half."], "values": {"sites": {"Sn": {"isomer_shift_mm_per_s": 1.74, "quadrupole_splitting_mm_per_s": -0.85, "Vzz_1e21_V_per_m2": 10.0, "asymmetry": 0.36, "Vzz_axis": "along c"}}}, "structure": {"cell": {"a": 4.218, "b": 12.82, "c": 7.551}, "sites": [["Y", "2a", 0, 0, 0], ["Y", "4d", 0, 0.2017, 0.3769], ["Mg", "4e", 0.5, 0.123, 0.7068], ["Au", "2a", 0, 0, 0.6036], ["Au", "4e", 0.5, 0.1705, 0.0738], ["Sn", "2b", 0.5, 0, 0.3347]], "relaxed_in": "r²SCAN", "starting_structure": "a guess, made by putting other elements into another crystal's structure, and relaxing or resizing it with learned potentials"}, "ground_state": {"method": "r²SCAN", "program": "dft", "energy_above_hull_meV_per_atom": 0, "magnetic_order": "none"}, "notes_on_the_results": {"notes": ["By Löwdin's projections, Sn's valence shell holds 1.49 s and 3.55 p electrons, of which the p orbital along the axis of Vzz holds 1.16 electrons, and the two across it 1.20 each on average. These counts move charge from anions to cations, so they compare only between sites with like neighbours, and to about 0.03 electron. In our tests an imbalance of under 0.2 electron followed the gradient poorly. In a few test crystals an s electron was worth about +3.6 mm/s of shift, and a p electron −0.4."]}, "run_times": {"this_property": ["r²SCAN single point with electric field gradients, 2 runs (9 atoms): 22 s (960 k-points) and 36 s (1,920 k-points) on 16 vCPUs (AMD EPYC).", "r²SCAN single point (9 atoms, 432 k-points): 44 s on 4 vCPUs (AMD EPYC).", "Together these used 18 vCPU-minutes."]}}